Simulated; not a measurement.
{"material": "amorphous Hf₇₁Ti₁₄Al₉Zr₆ oxide", "nominal_atomic_percent": {"Al": 3.05, "Hf": 24.03, "O": 66.16, "Ti": 4.74, "Zr": 2.03}, "how_its_cells_were_made": "The learned potential PET-MAD-S 1.6 cooled 6 melts of about 100 atoms (starting temperature 4000 to 4400 K) at 88 to 98 K/ps, with its pressure corrected to DFT's, to 45% of their starting temperature, and then to 300 K in a few ps. VASP, in r²SCAN+rVV10 without spin, then relaxed each glass's atoms and volume at 0 K. Springs kept the hot anions from pairing. So fast a quench leaves more disorder than a real glass has, and the composition may really crystallise or unmix.", "cell": "Number 4 of 6. One cell's values scatter about the glass's.", "atoms_in_the_cell": {"Al": 2, "Hf": 24, "O": 65, "Ti": 5, "Zr": 2}, "structure": {"method": "A learned potential's quench, last relaxed in r²SCAN+rVV10 by our DFT code.", "cubic_cell_side_angstrom": 10.475, "positions_angstrom": {"Al": [[9.51, 10.22, 10.05], [3.77, 7.26, 6.65]], "Hf": [[0.42, 1.89, 7.83], [2.76, 7.38, 1.94], [7.78, 5.55, 4.28], [7.85, 2.53, 5.9], [6.29, 9.98, 10.06], [0.9, 4.58, 2.64], [9.49, 5.15, 7.23], [6.04, 7.76, 2.38], [5.61, 4.59, 6.75], [9.24, 7.76, 2.15], [2.57, 9.74, 9.06], [7.85, 6.83, 9.74], [4.26, 6.78, 9.57], [6.53, 8.56, 7.29], [6.17, 4.43, 1.06], [3.84, 9.28, 4.58], [5.58, 2.17, 3.67], [2.32, 4.39, 7.34], [0.8, 10.15, 2.39], [9.81, 8.49, 7.69], [1.94, 2.17, 4.34], [0.47, 5.51, 9.96], [4.07, 5.17, 4.03], [0.7, 6.87, 4.83]], "O": [[6.38, 2.69, 7.29], [0.06, 8.49, 5.82], [5.99, 8.14, 9.3], [10.13, 0.23, 7.03], [0.58, 9.41, 9.0], [2.76, 5.51, 9.01], [2.16, 6.02, 3.59], [10.1, 1.32, 1.82], [0.96, 5.34, 6.17], [5.18, 3.99, 2.75], [7.68, 7.77, 3.64], [6.06, 10.41, 8.0], [1.92, 10.46, 0.54], [8.07, 7.17, 7.72], [5.76, 9.41, 3.75], [7.07, 5.86, 2.3], [5.01, 8.45, 6.03], [1.6, 6.0, 1.09], [5.2, 6.42, 7.63], [0.29, 3.15, 3.86], [6.37, 1.04, 5.32], [3.07, 8.24, 0.1], [9.25, 6.29, 5.5], [8.89, 5.11, 9.17], [2.92, 3.16, 0.4], [2.09, 1.57, 9.04], [4.76, 3.33, 5.28], [7.91, 9.29, 5.98], [0.79, 8.09, 2.89], [2.07, 1.39, 2.37], [3.27, 8.03, 8.15], [1.14, 0.21, 4.45], [7.42, 3.46, 4.18], [3.58, 5.48, 6.08], [4.28, 7.3, 3.46], [9.55, 6.7, 0.45], [0.69, 3.97, 8.52], [8.39, 9.21, 9.06], [7.19, 1.0, 2.91], [2.56, 7.94, 5.45], [5.22, 9.36, 1.23], [8.81, 1.04, 4.93], [7.8, 3.34, 1.31], [9.9, 5.92, 3.17], [9.29, 9.61, 3.5], [10.09, 1.4, 9.64], [4.31, 0.47, 10.0], [4.04, 3.24, 7.87], [4.51, 6.38, 1.18], [0.28, 3.87, 0.84], [0.16, 6.76, 8.25], [5.53, 2.99, 10.25], [4.69, 1.42, 2.07], [9.99, 9.32, 1.01], [7.62, 4.68, 6.41], [1.83, 2.57, 6.39], [6.23, 5.68, 9.94], [7.49, 8.17, 0.95], [7.88, 0.56, 0.26], [9.52, 3.05, 6.87], [2.74, 3.72, 3.44], [2.93, 9.39, 2.72], [5.89, 5.73, 4.95], [3.89, 0.93, 4.72], [3.39, 0.12, 7.33]], "Ti": [[10.05, 10.23, 5.23], [7.48, 9.99, 4.28], [8.32, 1.69, 1.66], [3.97, 2.45, 9.66], [3.73, 0.13, 1.41]], "Zr": [[4.79, 1.36, 6.71], [1.19, 2.06, 0.46]]}}, "density": {"method": "The volume that VASP's r²SCAN+rVV10 gave after the learned potential's quench.", "known_error": "It was 4% from the measured density (root mean square) in 45 oxide glasses and dense films.", "g_per_cm3": 8.38}, "thermal_conductivity": {"method": "Calculated by the harmonic theory of Allen and Feldman, in r²SCAN+rVV10 without spin, by our plane-wave PAW DFT code. That relaxed the cell's atoms again at its volume, to 0.003 eV/Å, and found its force constants by perturbation theory, at 500 eV and Γ. They were interpolated to 4×4×4 wavevectors, with the long-ranged forces of the Born charges. A mode's diffusivity sums its couplings to the others by the heat flux, and we gave that sum's delta function a Gaussian's standard deviation of 1.2 meV, which is four spacings of the lower half of the modes. The modes have Bose–Einstein statistics, and the structure is frozen at every temperature. Anharmonicity, the long free paths of sound waves, any electrons' heat and a film's interfaces are left out.", "known_error": "It usually reads low, and it failed its check on films. For about 55 bulk oxide glasses at room temperature, it gave a median 0.8 of the measured value, and 0.65 to 1.1 for eight in ten. About a quarter of those were measured as diffusivities, which we multiplied by our own heat capacities. For 19 oxide and nitride films the median was 0.8 too, but that range was 0.5 to 1.6, and it predicted the changes between one laboratory's films no better than assuming none. In–Zn and In–Ga–Zn oxides read 0.45 to 0.75, and no oxide of Hf or Zr could be checked. Other temperatures are nearly unchecked, and the cold values can be much lower still, as Si₃N₄'s was at 100 K.", "at_300_k_w_per_m_k": 0.902, "along_x_y_and_z_at_300_k_w_per_m_k": [0.934, 0.868, 0.905], "by_temperature_w_per_m_k": {"100 K": 0.401, "150 K": 0.58, "200 K": 0.721, "250 K": 0.826, "300 K": 0.902, "400 K": 0.998, "500 K": 1.05, "600 K": 1.08}}, "dielectric_response": {"method": "Perturbation theory in r²SCAN+rVV10 by our DFT code, on a shifted 2×2×2 mesh, with the ions' part from the harmonic modes at Γ. One soft mode can dominate that part in a cell.", "known_error": "These weren't themselves checked against measurements. In 356 oxide cells both constants were a median 2% above those of a method in VASP, whose static constant erred by about 25% against measured oxides. That one was 1.6 to 1.8 times too high for five of nine films with much La or Zr, and only 0.4 to 0.6 of the four highest measured constants, those of Nb₂O₅, SrTa₂O₆, LaLuO₃ and a bismuth borate.", "electronic_dielectric_constant": 4.61, "static_dielectric_constant": 20.4, "mean_born_charges_e": {"Al": 3.12, "Hf": 5.08, "O": -2.49, "Ti": 4.72, "Zr": 5.01}}, "run_times": ["r²SCAN+rVV10 relaxation, perturbation theory with a field and Allen–Feldman sums in our DFT code (98 atoms): 1,104 s on 16 vCPUs (Intel Xeon)."]}